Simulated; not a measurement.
{"material": "amorphous La₀.₉Y₀.₁O₁.₀₉N₀.₂₇ on 4H-SiC", "family": "amorphous insulators on GaN and silicon carbide", "design": {"channel": "4H-SiC", "host": "La", "guest": "Y", "share": 0.1, "nitrogen": 0.2}, "what": "one periodic stack of partly crystallised La₀.₉Y₀.₁O₁.₀₉N₀.₂₇ and 4H-SiC(0001), with two interfaces", "formula": "La35Y4C120H24N13O51Si120", "method": "Quenched from the melt with the learned potential PET-MAD, and partly relaxed in r²SCAN with the channel's inner planes held. The barriers use this stack's line-up, HSE06 edges for the channel, and dielectric-dependent PBE0 edges for the vibrating glass. The channel is two mirrored halves, whose backs are capped with hydrogen and face each other across a gap.", "check_against_measurements": {"summary": "Barriers for holes were compared with 18 photoemission values from three groups, mostly of simple oxides on GaN. A change of insulator within one group's values was 0.63 eV off, against 1.03 eV for predicting no change, but among the metal oxides alone it was hardly better than predicting no change. Barriers for electrons failed the same check (1.6 eV off, no better than no change), and oxynitrides, the interface's own dipole and the other properties are unchecked.", "properties": {"barrier for holes": {"bar": "missed, with an error in a change of 0.63 eV, where 0.5 was allowed and predicting no change gives 1.03", "least_change_taken_as_resolved": "0.65 eV"}}, "failed": {"barrier for electrons": "an error in a change of 1.63 eV, against a bar of 0.50 and 1.60 for predicting no change"}}, "known_limit": "Against 12 measured cases on GaN and SiC, ten of this method's conduction edges were within about 0.8 eV, as often high as low. MgO's was about 3 eV too low, and that of an oxide of Al and Ti 1.5 eV too high. So a change in the barrier for electrons between insulators was no better than predicting none.", "caveats": ["By our own rule, a cell is partly crystallised if its cations' strongest Bragg peak is over half a perfect crystal's. Glassy ones have 0.15 to 0.4 of it, and some lie between.", "The hybrid's gaps of these glasses can miss those of real films by about 2 eV either way. Silica's is 9.9 eV against a measured 8.9 (Afanas'ev and Stesmans, 2000), and MgO's barriers on GaN are 2.3 eV for holes and 0.1 for electrons, against a measured 1.2 and 2.8 (Supardan and colleagues, 2019)."], "quench_ps": 13.8, "partly_crystallised": true, "strongest_bragg_peak_of_the_cations": 0.502, "barriers_ev": {"electrons": -0.053, "holes": 0.253}, "r2scan_gap_at_one_k_point_ev": 0.549, "largest_force_left_ev_angstrom": 0.078, "structure_from_learned_potential": {"lattice_angstrom": [[9.228, 5.328, 0.0], [-9.228, 5.328, 0.0], [0.0, 0.0, 48.808]], "sites_fractional": [["Si", 0.0001, 0.5001, 0.5642], ["Si", 0.1747, 0.8403, 0.5652], ["Si", 0.0047, 0.0092, 0.5619], ["Si", 0.1703, 0.3376, 0.5619], ["Si", 0.3403, 0.6692, 0.5621], ["Si", 0.336, 0.1758, 0.5617], ["Si", 0.5056, 0.5063, 0.5616], ["Si", 0.6728, 0.8363, 0.5568], ["Si", 0.5014, 0.0049, 0.556], ["Si", 0.6657, 0.3343, 0.5615], ["Si", 0.8398, 0.6806, 0.5655], ["Si", 0.8252, 0.1609, 0.5611], ["C", 0.17, 0.6688, 0.5506], ["C", 0.3352, 0.006, 0.5487], ["C", 0.17, 0.1724, 0.5481], ["C", 0.3369, 0.5035, 0.5483], ["C", 0.5034, 0.838, 0.548], ["C", 0.5024, 0.3383, 0.5482], ["C", 0.6709, 0.6695, 0.5479], ["C", 0.8367, 0.0029, 0.5472], ["C", 0.6669, 0.1698, 0.5469], ["C", 0.8353, 0.5054, 0.5506], ["C", 0.0074, 0.8409, 0.5499], ["C", 0.9975, 0.3319, 0.5498], ["Si", 0.1662, 0.6665, 0.5112], ["Si", 0.3326, 0.0007, 0.5097], ["Si", 0.1673, 0.1677, 0.51], ["Si", 0.3334, 0.5001, 0.5101], ["Si", 0.5002, 0.8335, 0.5089], ["Si", 0.5002, 0.3345, 0.51], ["Si", 0.668, 0.6668, 0.5096], ["Si", 0.8344, 0.0003, 0.5091], ["Si", 0.6671, 0.1678, 0.5088], ["Si", 0.8341, 0.5019, 0.5112], ["Si", 0.0013, 0.834, 0.5111], ["Si", 0.9996, 0.3335, 0.5107], ["C", 0.1667, 0.5, 0.4971], ["C", 0.3333, 0.8333, 0.4971], ["C", 0.1667, 1.0, 0.4971], ["C", 0.3333, 0.3333, 0.4971], ["C", 0.5, 0.6667, 0.4971], ["C", 0.5, 0.1667, 0.4971], ["C", 0.6667, 0.5, 0.4971], ["C", 0.8333, 0.8333, 0.4971], ["C", 0.6667, 1.0, 0.4971], ["C", 0.8333, 0.3333, 0.4971], ["C", 0.0, 0.6667, 0.4971], ["C", 0.0, 0.1667, 0.4971], ["Si", 0.1667, 0.5, 0.4583], ["Si", 0.3333, 0.8333, 0.4583], ["Si", 0.1667, 1.0, 0.4583], ["Si", 0.3333, 0.3333, 0.4583], ["Si", 0.5, 0.6667, 0.4583], ["Si", 0.5, 0.1667, 0.4583], ["Si", 0.6667, 0.5, 0.4583], ["Si", 0.8333, 0.8333, 0.4583], ["Si", 0.6667, 1.0, 0.4583], ["Si", 0.8333, 0.3333, 0.4583], ["Si", 0.0, 0.6667, 0.4583], ["Si", 0.0, 0.1667, 0.4583], ["C", 0.1667, 0.6667, 0.4454], ["C", 0.3333, 0.0, 0.4454], ["C", 0.1667, 0.1667, 0.4454], ["C", 0.3333, 0.5, 0.4454], ["C", 0.5, 0.8333, 0.4454], ["C", 0.5, 0.3333, 0.4454], ["C", 0.6667, 0.6667, 0.4454], ["C", 0.8333, 0.0, 0.4454], ["C", 0.6667, 0.1667, 0.4454], ["C", 0.8333, 0.5, 0.4454], ["C", 0.0, 0.8333, 0.4454], ["C", 0.0, 0.3333, 0.4454], ["Si", 0.1667, 0.6667, 0.4067], ["Si", 0.3333, 0.0, 0.4067], ["Si", 0.1667, 0.1667, 0.4067], ["Si", 0.3333, 0.5, 0.4067], ["Si", 0.5, 0.8333, 0.4067], ["Si", 0.5, 0.3333, 0.4067], ["Si", 0.6667, 0.6667, 0.4067], ["Si", 0.8333, 0.0, 0.4067], ["Si", 0.6667, 0.1667, 0.4067], ["Si", 0.8333, 0.5, 0.4067], ["Si", 0.0, 0.8333, 0.4067], ["Si", 0.0, 0.3333, 0.4067], ["C", 1.0, 0.5, 0.3939], ["C", 0.1667, 0.8333, 0.3939], ["C", 0.0, 0.0, 0.3939], ["C", 0.1667, 0.3333, 0.3939], ["C", 0.3333, 0.6667, 0.3939], ["C", 0.3333, 0.1667, 0.3939], ["C", 0.5, 0.5, 0.3939], ["C", 0.6667, 0.8333, 0.3939], ["C", 0.5, 1.0, 0.3939], ["C", 0.6667, 0.3333, 0.3939], ["C", 0.8333, 0.6667, 0.3939], ["C", 0.8333, 0.1667, 0.3939], ["Si", 1.0, 0.5, 0.3551], ["Si", 0.1667, 0.8333, 0.3551], ["Si", 0.0, 0.0, 0.3551], ["Si", 0.1667, 0.3333, 0.3551], ["Si", 0.3333, 0.6667, 0.3551], ["Si", 0.3333, 0.1667, 0.3551], ["Si", 0.5, 0.5, 0.3551], ["Si", 0.6667, 0.8333, 0.3551], ["Si", 0.5, 1.0, 0.3551], ["Si", 0.6667, 0.3333, 0.3551], ["Si", 0.8333, 0.6667, 0.3551], ["Si", 0.8333, 0.1667, 0.3551], ["C", 0.1667, 0.6667, 0.3422], ["C", 0.3333, 0.0, 0.3422], ["C", 0.1667, 0.1667, 0.3422], ["C", 0.3333, 0.5, 0.3422], ["C", 0.5, 0.8333, 0.3422], ["C", 0.5, 0.3333, 0.3422], ["C", 0.6667, 0.6667, 0.3422], ["C", 0.8333, 0.0, 0.3422], ["C", 0.6667, 0.1667, 0.3422], ["C", 0.8333, 0.5, 0.3422], ["C", 0.0, 0.8333, 0.3422], ["C", 0.0, 0.3333, 0.3422], ["H", 0.1667, 0.6667, 0.3203], ["H", 0.3333, 0.0, 0.3203], ["H", 0.1667, 0.1667, 0.3203], ["H", 0.3333, 0.5, 0.3203], ["H", 0.5, 0.8333, 0.3203], ["H", 0.5, 0.3333, 0.3203], ["H", 0.6667, 0.6667, 0.3203], ["H", 0.8333, 0.0, 0.3203], ["H", 0.6667, 0.1667, 0.3203], ["H", 0.8333, 0.5, 0.3203], ["H", 0.0, 0.8333, 0.3203], ["H", 0.0, 0.3333, 0.3203], ["Si", 0.0008, 0.5025, 0.0069], ["Si", 0.1717, 0.8262, 0.9973], ["Si", 0.0037, 0.0072, 0.9959], ["Si", 0.1654, 0.3376, 0.0026], ["Si", 0.3305, 0.6601, 0.9998], ["Si", 0.3377, 0.1617, 0.9997], ["Si", 0.4923, 0.4917, 0.9993], ["Si", 0.6606, 0.8268, 0.9959], ["Si", 0.5083, 0.0029, 0.9975], ["Si", 0.6695, 0.3407, 0.0001], ["Si", 0.8403, 0.6735, 0.9977], ["Si", 0.8352, 0.1802, 0.9996], ["C", 0.1697, 0.6661, 0.0144], ["C", 0.3362, 0.9954, 0.0118], ["C", 0.1698, 0.1686, 0.0117], ["C", 0.3341, 0.4996, 0.0142], ["C", 0.499, 0.8307, 0.0115], ["C", 0.4997, 0.3313, 0.0131], ["C", 0.6662, 0.6633, 0.0106], ["C", 0.832, 0.0032, 0.0094], ["C", 0.6683, 0.1725, 0.0128], ["C", 0.8347, 0.5062, 0.0133], ["C", 0.0056, 0.8388, 0.0107], ["C", 0.9993, 0.3344, 0.0154], ["Si", 0.1678, 0.6676, 0.0525], ["Si", 0.3338, 0.9988, 0.0507], ["Si", 0.1671, 0.166, 0.051], ["Si", 0.3343, 0.5004, 0.0521], ["Si", 0.5002, 0.8331, 0.0506], ["Si", 0.4997, 0.3327, 0.0516], ["Si", 0.6668, 0.6666, 0.0503], ["Si", 0.8326, 0.9999, 0.0499], ["Si", 0.6663, 0.167, 0.0513], ["Si", 0.8332, 0.5015, 0.0522], ["Si", 0.0012, 0.8351, 0.0502], ["Si", 0.9994, 0.3328, 0.0532], ["C", 0.1667, 0.5, 0.0644], ["C", 0.3333, 0.8333, 0.0644], ["C", 0.1667, 1.0, 0.0644], ["C", 0.3333, 0.3333, 0.0644], ["C", 0.5, 0.6667, 0.0644], ["C", 0.5, 0.1667, 0.0644], ["C", 0.6667, 0.5, 0.0644], ["C", 0.8333, 0.8333, 0.0644], ["C", 0.6667, 1.0, 0.0644], ["C", 0.8333, 0.3333, 0.0644], ["C", 0.0, 0.6667, 0.0644], ["C", 0.0, 0.1667, 0.0644], ["Si", 0.1667, 0.5, 0.1032], ["Si", 0.3333, 0.8333, 0.1032], ["Si", 0.1667, 1.0, 0.1032], ["Si", 0.3333, 0.3333, 0.1032], ["Si", 0.5, 0.6667, 0.1032], ["Si", 0.5, 0.1667, 0.1032], ["Si", 0.6667, 0.5, 0.1032], ["Si", 0.8333, 0.8333, 0.1032], ["Si", 0.6667, 1.0, 0.1032], ["Si", 0.8333, 0.3333, 0.1032], ["Si", 0.0, 0.6667, 0.1032], ["Si", 0.0, 0.1667, 0.1032], ["C", 0.1667, 0.6667, 0.1161], ["C", 0.3333, 0.0, 0.1161], ["C", 0.1667, 0.1667, 0.1161], ["C", 0.3333, 0.5, 0.1161], ["C", 0.5, 0.8333, 0.1161], ["C", 0.5, 0.3333, 0.1161], ["C", 0.6667, 0.6667, 0.1161], ["C", 0.8333, 0.0, 0.1161], ["C", 0.6667, 0.1667, 0.1161], ["C", 0.8333, 0.5, 0.1161], ["C", 0.0, 0.8333, 0.1161], ["C", 0.0, 0.3333, 0.1161], ["Si", 0.1667, 0.6667, 0.1548], ["Si", 0.3333, 0.0, 0.1548], ["Si", 0.1667, 0.1667, 0.1548], ["Si", 0.3333, 0.5, 0.1548], ["Si", 0.5, 0.8333, 0.1548], ["Si", 0.5, 0.3333, 0.1548], ["Si", 0.6667, 0.6667, 0.1548], ["Si", 0.8333, 0.0, 0.1548], ["Si", 0.6667, 0.1667, 0.1548], ["Si", 0.8333, 0.5, 0.1548], ["Si", 0.0, 0.8333, 0.1548], ["Si", 0.0, 0.3333, 0.1548], ["C", 1.0, 0.5, 0.1675], ["C", 0.1667, 0.8333, 0.1675], ["C", 0.0, 0.0, 0.1675], ["C", 0.1667, 0.3333, 0.1675], ["C", 0.3333, 0.6667, 0.1675], ["C", 0.3333, 0.1667, 0.1675], ["C", 0.5, 0.5, 0.1675], ["C", 0.6667, 0.8333, 0.1675], ["C", 0.5, 1.0, 0.1675], ["C", 0.6667, 0.3333, 0.1675], ["C", 0.8333, 0.6667, 0.1675], ["C", 0.8333, 0.1667, 0.1675], ["Si", 1.0, 0.5, 0.2063], ["Si", 0.1667, 0.8333, 0.2063], ["Si", 0.0, 0.0, 0.2063], ["Si", 0.1667, 0.3333, 0.2063], ["Si", 0.3333, 0.6667, 0.2063], ["Si", 0.3333, 0.1667, 0.2063], ["Si", 0.5, 0.5, 0.2063], ["Si", 0.6667, 0.8333, 0.2063], ["Si", 0.5, 1.0, 0.2063], ["Si", 0.6667, 0.3333, 0.2063], ["Si", 0.8333, 0.6667, 0.2063], ["Si", 0.8333, 0.1667, 0.2063], ["C", 0.1667, 0.6667, 0.2193], ["C", 0.3333, 0.0, 0.2193], ["C", 0.1667, 0.1667, 0.2193], ["C", 0.3333, 0.5, 0.2193], ["C", 0.5, 0.8333, 0.2193], ["C", 0.5, 0.3333, 0.2193], ["C", 0.6667, 0.6667, 0.2193], ["C", 0.8333, 0.0, 0.2193], ["C", 0.6667, 0.1667, 0.2193], ["C", 0.8333, 0.5, 0.2193], ["C", 0.0, 0.8333, 0.2193], ["C", 0.0, 0.3333, 0.2193], ["H", 0.1667, 0.6667, 0.2412], ["H", 0.3333, 0.0, 0.2412], ["H", 0.1667, 0.1667, 0.2412], ["H", 0.3333, 0.5, 0.2412], ["H", 0.5, 0.8333, 0.2412], ["H", 0.5, 0.3333, 0.2412], ["H", 0.6667, 0.6667, 0.2412], ["H", 0.8333, 0.0, 0.2412], ["H", 0.6667, 0.1667, 0.2412], ["H", 0.8333, 0.5, 0.2412], ["H", 0.0, 0.8333, 0.2412], ["H", 0.0, 0.3333, 0.2412], ["La", 0.1331, 0.2124, 0.6885], ["O", 0.1269, 0.3857, 0.7821], ["N", 0.1254, 0.3594, 0.9092], ["La", 0.0479, 0.4736, 0.9454], ["La", 0.9658, 0.2421, 0.6244], ["La", 0.8087, 0.7609, 0.6899], ["La", 0.7901, 0.5182, 0.75], ["O", 0.9976, 0.4901, 0.5978], ["O", 0.4629, 0.0876, 0.8011], ["O", 0.4247, 0.3095, 0.9065], ["O", 0.9371, 0.4909, 0.9034], ["N", 0.4277, 0.659, 0.7618], ["O", 0.9189, 0.2308, 0.7033], ["O", 0.405, 0.4194, 0.8], ["N", 0.473, 0.8801, 0.6473], ["O", 0.3484, 0.1557, 0.9661], ["La", 0.2178, 0.6795, 0.628], ["La", 0.6469, 0.6231, 0.9372], ["Y", 0.4027, 0.6311, 0.6833], ["O", 0.3061, 0.6321, 0.9669], ["O", 0.6971, 0.0556, 0.7659], ["La", 0.993, 0.4809, 0.6859], ["O", 0.5435, 0.3542, 0.7421], ["La", 0.3743, 0.1057, 0.8736], ["O", 0.0419, 0.944, 0.6995], ["La", 0.931, 0.2637, 0.7527], ["La", 0.0471, 0.9078, 0.6271], ["O", 0.9906, 0.4991, 0.7352], ["La", 0.2714, 0.9338, 0.6916], ["O", 0.6528, 0.3069, 0.594], ["La", 0.6951, 0.0592, 0.6801], ["O", 0.8258, 0.3018, 0.6526], ["O", 0.8256, 0.7586, 0.7414], ["O", 0.8538, 0.56, 0.8376], ["La", 0.3656, 0.3829, 0.6282], ["O", 0.1294, 0.2057, 0.7359], ["La", 0.535, 0.3394, 0.6909], ["O", 0.5892, 0.8886, 0.8311], ["O", 0.5187, 0.5201, 0.5944], ["La", 0.2274, 0.9289, 0.8094], ["O", 0.1979, 0.6998, 0.7985], ["O", 0.8381, 0.9905, 0.6506], ["La", 0.6543, 0.8327, 0.7516], ["O", 0.016, 0.6847, 0.6527], ["La", 0.2259, 0.6884, 0.7499], ["La", 0.625, 0.8092, 0.6226], ["La", 0.4559, 0.1028, 0.6244], ["O", 0.3716, 0.4262, 0.7025], ["O", 0.7856, 0.1258, 0.5932], ["La", 0.9226, 0.2826, 0.8815], ["O", 0.1465, 0.3536, 0.97], ["O", 0.6805, 0.3677, 0.9671], ["O", 0.3757, 0.6851, 0.5946], ["O", 0.7685, 0.0541, 0.9011], ["La", 0.5447, 0.2008, 0.9369], ["O", 0.8524, 0.6785, 0.9639], ["N", 0.2628, 0.9332, 0.7444], ["O", 0.7769, 0.5261, 0.6988], ["O", 0.1736, 0.8904, 0.8551], ["La", 0.3446, 0.4578, 0.88], ["O", 0.6093, 0.2198, 0.8514], ["La", 0.5181, 0.1271, 0.7548], ["N", 0.5354, 0.0176, 0.9628], ["La", 0.2384, 0.2633, 0.9412], ["La", 0.0679, 0.8715, 0.937], ["O", 0.5726, 0.6339, 0.6553], ["O", 0.3236, 0.2616, 0.8487], ["Y", 0.6741, 0.1168, 0.8178], ["La", 0.4073, 0.6498, 0.8137], ["Y", 0.1701, 0.2682, 0.8174], ["O", 0.5557, 0.5982, 0.8477], ["N", 0.1904, 0.4482, 0.6567], ["La", 0.6804, 0.829, 0.8721], ["La", 0.9927, 0.4709, 0.8137], ["O", 0.1779, 0.345, 0.595], ["Y", 0.8071, 0.028, 0.9449], ["O", 0.505, 0.6911, 0.9022], ["N", 0.2718, 0.1105, 0.6574], ["O", 0.5238, 0.1143, 0.7029], ["La", 0.5853, 0.4097, 0.8284], ["O", 0.0001, 0.0352, 0.5943], ["O", 0.9176, 0.2268, 0.8328], ["O", 0.339, 0.1856, 0.5947], ["La", 0.7898, 0.4954, 0.6254], ["O", 0.464, 0.4658, 0.9661], ["N", 0.2042, 0.8617, 0.5994], ["La", 0.9677, 0.6825, 0.8746], ["O", 0.8364, 0.7625, 0.8988], ["O", 0.5589, 0.343, 0.6442], ["La", 0.0657, 0.9725, 0.749], ["O", 0.1218, 0.0661, 0.7947], ["O", 0.2124, 0.4765, 0.8415], ["La", 0.3486, 0.4069, 0.7539], ["O", 0.2443, 0.6937, 0.6999], ["N", 0.6495, 0.8122, 0.9607], ["O", 0.3294, 0.9779, 0.9136], ["N", 0.1736, 0.791, 0.9633], ["O", 0.6339, 0.8287, 0.7042], ["N", 0.7878, 0.3526, 0.7836], ["La", 0.4049, 0.8172, 0.9369], ["N", 0.8408, 0.7038, 0.5995], ["O", 0.8539, 0.224, 0.9664], ["N", 0.0131, 0.0272, 0.9602]]}, "structure_after_r2scan": {"lattice_angstrom": [[9.228, 5.328, 0.0], [-9.228, 5.328, 0.0], [0.0, 0.0, 48.808]], "sites_fractional": [["Si", 0.9943, 0.4947, 0.5642], ["Si", 0.17, 0.8358, 0.5661], ["Si", 0.0024, 0.0061, 0.5625], ["Si", 0.1661, 0.3344, 0.5618], ["Si", 0.3343, 0.6637, 0.5621], ["Si", 0.3326, 0.1735, 0.562], ["Si", 0.4992, 0.5012, 0.5621], ["Si", 0.6704, 0.8346, 0.5528], ["Si", 0.5001, 0.0039, 0.5537], ["Si", 0.6614, 0.3306, 0.5615], ["Si", 0.8354, 0.6746, 0.566], ["Si", 0.8205, 0.1564, 0.5611], ["C", 0.1657, 0.6653, 0.551], ["C", 0.3322, 0.0025, 0.5494], ["C", 0.1666, 0.1691, 0.5483], ["C", 0.3333, 0.5003, 0.5483], ["C", 0.5001, 0.8346, 0.5482], ["C", 0.4993, 0.3359, 0.5484], ["C", 0.6669, 0.6664, 0.5487], ["C", 0.8352, 0.0007, 0.5471], ["C", 0.6654, 0.1684, 0.5465], ["C", 0.8316, 0.502, 0.5507], ["C", 0.0031, 0.8371, 0.5507], ["C", 0.9936, 0.3283, 0.5499], ["Si", 0.1648, 0.6652, 0.5114], ["Si", 0.3323, 0.0007, 0.5097], ["Si", 0.167, 0.1672, 0.5102], ["Si", 0.3323, 0.4989, 0.5101], ["Si", 0.4992, 0.8328, 0.5082], ["Si", 0.4993, 0.3342, 0.5102], ["Si", 0.6675, 0.6658, 0.5095], ["Si", 0.8352, 0.0006, 0.5087], ["Si", 0.6671, 0.1682, 0.5085], ["Si", 0.8337, 0.5014, 0.5114], ["Si", 0.001, 0.8332, 0.5115], ["Si", 0.9988, 0.3326, 0.5108], ["C", 0.1667, 0.5, 0.4971], ["C", 0.3333, 0.8333, 0.4971], ["C", 0.1667, 1.0, 0.4971], ["C", 0.3333, 0.3333, 0.4971], ["C", 0.5, 0.6667, 0.4971], ["C", 0.5, 0.1667, 0.4971], ["C", 0.6667, 0.5, 0.4971], ["C", 0.8333, 0.8333, 0.4971], ["C", 0.6667, 1.0, 0.4971], ["C", 0.8333, 0.3333, 0.4971], ["C", 0.0, 0.6667, 0.4971], ["C", 0.0, 0.1667, 0.4971], ["Si", 0.1667, 0.5, 0.4583], ["Si", 0.3333, 0.8333, 0.4583], ["Si", 0.1667, 1.0, 0.4583], ["Si", 0.3333, 0.3333, 0.4583], ["Si", 0.5, 0.6667, 0.4583], ["Si", 0.5, 0.1667, 0.4583], ["Si", 0.6667, 0.5, 0.4583], ["Si", 0.8333, 0.8333, 0.4583], ["Si", 0.6667, 1.0, 0.4583], ["Si", 0.8333, 0.3333, 0.4583], ["Si", 0.0, 0.6667, 0.4583], ["Si", 0.0, 0.1667, 0.4583], ["C", 0.1667, 0.6667, 0.4454], ["C", 0.3333, 0.0, 0.4454], ["C", 0.1667, 0.1667, 0.4454], ["C", 0.3333, 0.5, 0.4454], ["C", 0.5, 0.8333, 0.4454], ["C", 0.5, 0.3333, 0.4454], ["C", 0.6667, 0.6667, 0.4454], ["C", 0.8333, 0.0, 0.4454], ["C", 0.6667, 0.1667, 0.4454], ["C", 0.8333, 0.5, 0.4454], ["C", 0.0, 0.8333, 0.4454], ["C", 0.0, 0.3333, 0.4454], ["Si", 0.1667, 0.6667, 0.4067], ["Si", 0.3333, 0.0, 0.4067], ["Si", 0.1667, 0.1667, 0.4067], ["Si", 0.3333, 0.5, 0.4067], ["Si", 0.5, 0.8333, 0.4067], ["Si", 0.5, 0.3333, 0.4067], ["Si", 0.6667, 0.6667, 0.4067], ["Si", 0.8333, 0.0, 0.4067], ["Si", 0.6667, 0.1667, 0.4067], ["Si", 0.8333, 0.5, 0.4067], ["Si", 0.0, 0.8333, 0.4067], ["Si", 0.0, 0.3333, 0.4067], ["C", 1.0, 0.5, 0.3939], ["C", 0.1667, 0.8333, 0.3939], ["C", 0.0, 0.0, 0.3939], ["C", 0.1667, 0.3333, 0.3939], ["C", 0.3333, 0.6667, 0.3939], ["C", 0.3333, 0.1667, 0.3939], ["C", 0.5, 0.5, 0.3939], ["C", 0.6667, 0.8333, 0.3939], ["C", 0.5, 1.0, 0.3939], ["C", 0.6667, 0.3333, 0.3939], ["C", 0.8333, 0.6667, 0.3939], ["C", 0.8333, 0.1667, 0.3939], ["Si", 1.0, 0.5, 0.3551], ["Si", 0.1667, 0.8333, 0.3551], ["Si", 0.0, 0.0, 0.3551], ["Si", 0.1667, 0.3333, 0.3551], ["Si", 0.3333, 0.6667, 0.3551], ["Si", 0.3333, 0.1667, 0.3551], ["Si", 0.5, 0.5, 0.3551], ["Si", 0.6667, 0.8333, 0.3551], ["Si", 0.5, 1.0, 0.3551], ["Si", 0.6667, 0.3333, 0.3551], ["Si", 0.8333, 0.6667, 0.3551], ["Si", 0.8333, 0.1667, 0.3551], ["C", 0.1667, 0.6667, 0.3422], ["C", 0.3333, 0.0, 0.3422], ["C", 0.1667, 0.1667, 0.3422], ["C", 0.3333, 0.5, 0.3422], ["C", 0.5, 0.8333, 0.3422], ["C", 0.5, 0.3333, 0.3422], ["C", 0.6667, 0.6667, 0.3422], ["C", 0.8333, 0.0, 0.3422], ["C", 0.6667, 0.1667, 0.3422], ["C", 0.8333, 0.5, 0.3422], ["C", 0.0, 0.8333, 0.3422], ["C", 0.0, 0.3333, 0.3422], ["H", 0.1667, 0.6667, 0.3203], ["H", 0.3333, 0.0, 0.3203], ["H", 0.1667, 0.1667, 0.3203], ["H", 0.3333, 0.5, 0.3203], ["H", 0.5, 0.8333, 0.3203], ["H", 0.5, 0.3333, 0.3203], ["H", 0.6667, 0.6667, 0.3203], ["H", 0.8333, 0.0, 0.3203], ["H", 0.6667, 0.1667, 0.3203], ["H", 0.8333, 0.5, 0.3203], ["H", 0.0, 0.8333, 0.3203], ["H", 0.0, 0.3333, 0.3203], ["Si", 0.0003, 0.5016, 0.0098], ["Si", 0.1691, 0.8264, 0.9981], ["Si", 0.0019, 0.0026, 0.9961], ["Si", 0.1664, 0.3355, 0.0026], ["Si", 0.3287, 0.657, 0.0002], ["Si", 0.338, 0.1607, 0.0004], ["Si", 0.4907, 0.4886, 0.9999], ["Si", 0.6585, 0.8236, 0.9964], ["Si", 0.5056, 0.9997, 0.9977], ["Si", 0.6672, 0.3357, 0.0], ["Si", 0.8367, 0.67, 0.9981], ["Si", 0.8325, 0.1743, 0.9998], ["C", 0.1684, 0.665, 0.0145], ["C", 0.3348, 0.994, 0.0123], ["C", 0.1685, 0.166, 0.0118], ["C", 0.333, 0.4975, 0.0145], ["C", 0.4972, 0.8284, 0.0116], ["C", 0.5, 0.3298, 0.0136], ["C", 0.6644, 0.6609, 0.011], ["C", 0.8309, 0.0002, 0.0097], ["C", 0.667, 0.169, 0.0129], ["C", 0.8335, 0.5029, 0.0131], ["C", 0.0025, 0.8353, 0.0111], ["C", 0.9984, 0.3327, 0.0149], ["Si", 0.168, 0.6677, 0.0528], ["Si", 0.3336, 0.9987, 0.0508], ["Si", 0.1672, 0.1658, 0.051], ["Si", 0.3344, 0.5001, 0.0522], ["Si", 0.4999, 0.8324, 0.0505], ["Si", 0.4996, 0.3321, 0.0516], ["Si", 0.6662, 0.6662, 0.0504], ["Si", 0.832, 0.9991, 0.05], ["Si", 0.6655, 0.166, 0.0512], ["Si", 0.8323, 0.5007, 0.0524], ["Si", 0.0006, 0.8348, 0.0503], ["Si", 0.9993, 0.3324, 0.0533], ["C", 0.1667, 0.5, 0.0644], ["C", 0.3333, 0.8333, 0.0644], ["C", 0.1667, 1.0, 0.0644], ["C", 0.3333, 0.3333, 0.0644], ["C", 0.5, 0.6667, 0.0644], ["C", 0.5, 0.1667, 0.0644], ["C", 0.6667, 0.5, 0.0644], ["C", 0.8333, 0.8333, 0.0644], ["C", 0.6667, 1.0, 0.0644], ["C", 0.8333, 0.3333, 0.0644], ["C", 0.0, 0.6667, 0.0644], ["C", 0.0, 0.1667, 0.0644], ["Si", 0.1667, 0.5, 0.1032], ["Si", 0.3333, 0.8333, 0.1032], ["Si", 0.1667, 1.0, 0.1032], ["Si", 0.3333, 0.3333, 0.1032], ["Si", 0.5, 0.6667, 0.1032], ["Si", 0.5, 0.1667, 0.1032], ["Si", 0.6667, 0.5, 0.1032], ["Si", 0.8333, 0.8333, 0.1032], ["Si", 0.6667, 1.0, 0.1032], ["Si", 0.8333, 0.3333, 0.1032], ["Si", 0.0, 0.6667, 0.1032], ["Si", 0.0, 0.1667, 0.1032], ["C", 0.1667, 0.6667, 0.1161], ["C", 0.3333, 0.0, 0.1161], ["C", 0.1667, 0.1667, 0.1161], ["C", 0.3333, 0.5, 0.1161], ["C", 0.5, 0.8333, 0.1161], ["C", 0.5, 0.3333, 0.1161], ["C", 0.6667, 0.6667, 0.1161], ["C", 0.8333, 0.0, 0.1161], ["C", 0.6667, 0.1667, 0.1161], ["C", 0.8333, 0.5, 0.1161], ["C", 0.0, 0.8333, 0.1161], ["C", 0.0, 0.3333, 0.1161], ["Si", 0.1667, 0.6667, 0.1548], ["Si", 0.3333, 0.0, 0.1548], ["Si", 0.1667, 0.1667, 0.1548], ["Si", 0.3333, 0.5, 0.1548], ["Si", 0.5, 0.8333, 0.1548], ["Si", 0.5, 0.3333, 0.1548], ["Si", 0.6667, 0.6667, 0.1548], ["Si", 0.8333, 0.0, 0.1548], ["Si", 0.6667, 0.1667, 0.1548], ["Si", 0.8333, 0.5, 0.1548], ["Si", 0.0, 0.8333, 0.1548], ["Si", 0.0, 0.3333, 0.1548], ["C", 1.0, 0.5, 0.1675], ["C", 0.1667, 0.8333, 0.1675], ["C", 0.0, 0.0, 0.1675], ["C", 0.1667, 0.3333, 0.1675], ["C", 0.3333, 0.6667, 0.1675], ["C", 0.3333, 0.1667, 0.1675], ["C", 0.5, 0.5, 0.1675], ["C", 0.6667, 0.8333, 0.1675], ["C", 0.5, 1.0, 0.1675], ["C", 0.6667, 0.3333, 0.1675], ["C", 0.8333, 0.6667, 0.1675], ["C", 0.8333, 0.1667, 0.1675], ["Si", 1.0, 0.5, 0.2063], ["Si", 0.1667, 0.8333, 0.2063], ["Si", 0.0, 0.0, 0.2063], ["Si", 0.1667, 0.3333, 0.2063], ["Si", 0.3333, 0.6667, 0.2063], ["Si", 0.3333, 0.1667, 0.2063], ["Si", 0.5, 0.5, 0.2063], ["Si", 0.6667, 0.8333, 0.2063], ["Si", 0.5, 1.0, 0.2063], ["Si", 0.6667, 0.3333, 0.2063], ["Si", 0.8333, 0.6667, 0.2063], ["Si", 0.8333, 0.1667, 0.2063], ["C", 0.1667, 0.6667, 0.2193], ["C", 0.3333, 0.0, 0.2193], ["C", 0.1667, 0.1667, 0.2193], ["C", 0.3333, 0.5, 0.2193], ["C", 0.5, 0.8333, 0.2193], ["C", 0.5, 0.3333, 0.2193], ["C", 0.6667, 0.6667, 0.2193], ["C", 0.8333, 0.0, 0.2193], ["C", 0.6667, 0.1667, 0.2193], ["C", 0.8333, 0.5, 0.2193], ["C", 0.0, 0.8333, 0.2193], ["C", 0.0, 0.3333, 0.2193], ["H", 0.1667, 0.6667, 0.2412], ["H", 0.3333, 0.0, 0.2412], ["H", 0.1667, 0.1667, 0.2412], ["H", 0.3333, 0.5, 0.2412], ["H", 0.5, 0.8333, 0.2412], ["H", 0.5, 0.3333, 0.2412], ["H", 0.6667, 0.6667, 0.2412], ["H", 0.8333, 0.0, 0.2412], ["H", 0.6667, 0.1667, 0.2412], ["H", 0.8333, 0.5, 0.2412], ["H", 0.0, 0.8333, 0.2412], ["H", 0.0, 0.3333, 0.2412], ["La", 0.096, 0.1692, 0.6894], ["O", 0.0918, 0.3501, 0.7823], ["N", 0.0958, 0.3269, 0.9107], ["La", 0.0334, 0.4455, 0.9438], ["La", 0.9577, 0.2411, 0.6233], ["La", 0.7791, 0.7305, 0.6892], ["La", 0.7531, 0.4805, 0.7493], ["O", 0.9863, 0.4787, 0.5979], ["O", 0.4281, 0.0536, 0.8023], ["O", 0.4075, 0.2886, 0.9062], ["O", 0.9125, 0.4613, 0.9026], ["N", 0.3964, 0.6241, 0.7625], ["O", 0.8856, 0.1925, 0.7034], ["O", 0.3677, 0.3774, 0.8001], ["N", 0.4516, 0.8512, 0.6482], ["O", 0.3517, 0.1552, 0.967], ["La", 0.2006, 0.6628, 0.6275], ["La", 0.6344, 0.6133, 0.9376], ["Y", 0.3701, 0.5953, 0.6839], ["O", 0.2994, 0.6271, 0.9675], ["O", 0.6626, 0.0192, 0.7685], ["La", 0.9634, 0.4492, 0.6863], ["O", 0.506, 0.3149, 0.7423], ["La", 0.351, 0.0753, 0.8733], ["O", 0.014, 0.9115, 0.7007], ["La", 0.8968, 0.2255, 0.7529], ["La", 0.0196, 0.884, 0.6274], ["O", 0.9542, 0.4587, 0.7358], ["La", 0.2364, 0.8916, 0.6923], ["O", 0.6446, 0.2965, 0.5938], ["La", 0.6629, 0.0212, 0.6793], ["O", 0.8048, 0.2785, 0.6521], ["O", 0.7902, 0.7213, 0.743], ["O", 0.8178, 0.5259, 0.8371], ["La", 0.3494, 0.3655, 0.6284], ["O", 0.093, 0.1666, 0.7369], ["La", 0.4996, 0.2982, 0.6908], ["O", 0.5505, 0.8499, 0.8314], ["O", 0.5088, 0.5149, 0.5951], ["La", 0.1933, 0.8919, 0.8109], ["O", 0.1585, 0.6618, 0.7996], ["O", 0.8105, 0.9308, 0.6536], ["La", 0.6202, 0.7991, 0.7513], ["O", 0.9998, 0.6687, 0.6541], ["La", 0.1895, 0.6466, 0.7512], ["La", 0.6004, 0.7715, 0.6227], ["La", 0.4285, 0.078, 0.6252], ["O", 0.3347, 0.3862, 0.7019], ["O", 0.7739, 0.1125, 0.5927], ["La", 0.9, 0.2542, 0.8803], ["O", 0.1463, 0.3471, 0.9701], ["O", 0.6794, 0.3594, 0.967], ["O", 0.3695, 0.6798, 0.5946], ["O", 0.747, 0.0294, 0.9008], ["La", 0.5406, 0.1927, 0.9365], ["O", 0.8436, 0.6705, 0.9645], ["N", 0.2272, 0.893, 0.7461], ["O", 0.7441, 0.4924, 0.6981], ["O", 0.1443, 0.8532, 0.8571], ["La", 0.3235, 0.4275, 0.8796], ["O", 0.5839, 0.1891, 0.851], ["La", 0.4813, 0.0887, 0.7555], ["N", 0.5324, 0.0121, 0.963], ["La", 0.2279, 0.2431, 0.9418], ["La", 0.0543, 0.8519, 0.9368], ["O", 0.54, 0.5977, 0.655], ["O", 0.2852, 0.2223, 0.8495], ["Y", 0.6412, 0.0769, 0.817], ["La", 0.3712, 0.6098, 0.8142], ["Y", 0.1344, 0.2287, 0.8179], ["O", 0.5226, 0.5638, 0.8475], ["N", 0.1616, 0.4229, 0.6558], ["La", 0.6498, 0.8003, 0.8716], ["La", 0.9541, 0.4322, 0.814], ["O", 0.1718, 0.3432, 0.5949], ["Y", 0.8022, 0.0182, 0.9441], ["O", 0.4802, 0.6653, 0.9028], ["N", 0.2551, 0.0813, 0.659], ["O", 0.4935, 0.0748, 0.7037], ["La", 0.5585, 0.3698, 0.8265], ["O", 0.9934, 0.0291, 0.5951], ["O", 0.8825, 0.1852, 0.8319], ["O", 0.3322, 0.1807, 0.595], ["La", 0.7678, 0.473, 0.6262], ["O", 0.4594, 0.4591, 0.967], ["N", 0.1963, 0.8548, 0.6005], ["La", 0.9311, 0.6488, 0.8743], ["O", 0.8107, 0.7402, 0.8986], ["O", 0.5379, 0.3187, 0.6443], ["La", 0.031, 0.9333, 0.7502], ["O", 0.0798, 0.0211, 0.7963], ["O", 0.1747, 0.434, 0.8426], ["La", 0.3141, 0.3694, 0.7541], ["O", 0.2129, 0.6547, 0.7011], ["N", 0.6466, 0.8075, 0.9612], ["O", 0.3241, 0.9679, 0.9145], ["N", 0.1704, 0.792, 0.9642], ["O", 0.5996, 0.7915, 0.7042], ["N", 0.7482, 0.3188, 0.7848], ["La", 0.3975, 0.8093, 0.9375], ["N", 0.8273, 0.6892, 0.6003], ["O", 0.8525, 0.214, 0.9666], ["N", 0.0082, 0.0143, 0.9605]]}, "definitions": "The barrier for holes is the channel's valence edge less the insulator's, and that for electrons is the insulator's conduction edge less the channel's. By our own rule, the glass's valence edge passes over one filled level for every 20 anions, which in oxides usually puts it 0.2 to 0.7 eV under the highest, and with nitrogen can put it further. Its conduction edge passes over up to as many empty levels that are spread over fewer than ten atoms.", "run_times": ["r²SCAN and HSE06 on the channel's crystal (8 atoms): 8 s on 16 vCPUs (Intel Xeon).", "melt, quench and vibrations of the glass with PET-MAD, 6 runs (92 atoms): 2,166 to 2,359 s each on 4 vCPUs (AMD EPYC).", "r²SCAN relaxation of the glass in the DFT code, 6 runs (92 atoms): 174 to 456 s each on 16 vCPUs (AMD EPYC).", "levels of the glass in the DFT code, once with HSE06 and twice with dielectric-dependent PBE0, 6 runs (92 atoms): 299 to 499 s each on 16 vCPUs (AMD EPYC, Intel Xeon).", "melt and quench of the insulator on the channel with PET-MAD, 10 runs (271 atoms): 643 to 1,939 s each on 16 vCPUs (AMD EPYC, Intel Xeon).", "r²SCAN relaxation of the stack in the DFT code, 10 runs (367 atoms): 339 to 830 s each on 16 vCPUs (AMD EPYC, Intel Xeon)."]}